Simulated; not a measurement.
{"formula": "Ba3RhZn3", "space_group": "C2/m", "property": "Bader charges", "method": {"name": "r²SCAN, with Bader's analysis of the density", "program": "our DFT code", "known_error": "In our tests on over 100 crystals, our DFT code's and VASP's mean charges of an element differed by 0.01 e in the median, and by about 0.3 e at most, in perchlorates, where our DFT code's match a calculation with all the electrons."}, "notes": ["Sites are numbered by element in the order of the structure's list, and are given only where an element's atoms differ by 0.05 e or more.", "A Bader charge is not an oxidation state: in a salt it's usually smaller, and in an alloy it also counts how the atoms share the space.", "Our own script averages the atoms' charges, and gives any maximum of the density on a bond between two like atoms of a non-metal or metalloid to those atoms.", "Electrons between the atoms, as in an electride, count as an atom's unless the density has a maximum there."], "structure": {"cell": {"a": 12.192, "b": 4.404, "c": 16.493, "beta": 106.47}, "sites": [["Ba", "4i", 0.0234, 0, 0.3947], ["Ba", "4i", 0.1022, 0, 0.922], ["Ba", "4i", 0.2582, 0, 0.2499], ["Rh", "4i", 0.2819, 0, 0.6159], ["Zn", "4i", 0.3001, 0, 0.4632], ["Zn", "4i", 0.396, 0, 0.9123], ["Zn", "4i", 0.4407, 0, 0.7576]], "relaxed_in": "r²SCAN", "starting_structure": "a calculated one from the Alexandria database"}, "values": {"mean_charges_e": {"Ba": 1.05, "Rh": -1.21, "Zn": -0.65}, "charges_of_unlike_sites_e": {"Ba1": 1.11, "Ba2": 1.01, "Ba3": 1.04, "Zn1": -0.19, "Zn2": -1.0, "Zn3": -0.75}, "mean_basin_volumes_Å3": {"Ba": 32.1, "Rh": 27.5, "Zn": 29.5}}, "ground_state": {"method": "r²SCAN", "program": "our DFT code", "energy_above_hull_meV_per_atom": 41, "magnetic_order": "none"}, "run_times": {"this_property": ["Our DFT code, r²SCAN single point with Bader charges (14 atoms, 225 k-points): 27 s on 16 vCPUs (AMD EPYC)."]}}